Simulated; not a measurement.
{"formula": "Y2Cu2Al", "space_group": "Immm", "property": "orbital make-up of the electronic states", "method": {"name": "r²SCAN, with Löwdin's projections of the states", "program": "our DFT code", "known_error": "In our tests on 61 crystals, our DFT code and VASP agreed within 0.05 eV on a centre and 1 point on a share nine times in ten, but another choice of orbitals often changes a share by 10 to 60% of itself, and typically moves a centre by 0.1 eV, or by 0.3 for an early metal's d and 0.7 for a metal's p."}, "notes": ["Our DFT code projects the states on free atoms' orbitals, made orthogonal by Löwdin's method, and our own script averages over energy, so counts and shares are approximate.", "A shell's centre is the mean energy of the middle 80% of its filled states, over all its element's atoms, and its marks are the means around their 10% and 90% points. Its count includes its share of the bonds, so a formally empty shell has one too.", "Energies are from the Fermi level, and states are counted down to −12 eV, or −17 for Y 4d and Al 3p. A shell may have gaps between its marks, so its centre is a mean and needn't be a level. Weight in a distant band can pull a mark far out, and the centre too.", "Densities of states are of both spins, and are converged to about 5%, except beside narrow peaks and in dips. Those at the Fermi level are averaged over about 0.1 eV, so beside a steep edge they take in its tail.", "The rest of the states lies in shells that aren't named, such as most elements' outer s, or in no orbital, as between the atoms. Most metals' empty p shells aren't projected on, so their neighbours' counts and shares take in part of that weight.", "The d shell of Y is wide enough to take in part of the neighbours' states, so its weight in the filled states and at the Fermi level can be too high."], "caution": "The crystal's structure or ground state is in some doubt; see the notes after the results.", "structure": {"cell": {"a": 4.195, "b": 5.526, "c": 8.614}, "sites": [["Y", "4i", 0, 0, 0.2995], ["Cu", "4g", 0, 0.2681, 0], ["Al", "2b", 0, 0.5, 0.5]], "relaxed_in": "r²SCAN", "starting_structure": "a calculated one from the Alexandria database"}, "values": {"filled_shells": {"Y 4d": {"electrons_per_atom": 2.1, "centre_eV": -2.0, "lower_mark_eV": -4.8, "upper_mark_eV": -0.2}, "Cu 3d": {"electrons_per_atom": 9.7, "centre_eV": -3.44, "lower_mark_eV": -3.9, "upper_mark_eV": -2.7}, "Al 3p": {"electrons_per_atom": 2.8, "centre_eV": -2.25, "lower_mark_eV": -4.9, "upper_mark_eV": -0.5}}, "states_at_the_fermi_level_per_eV_per_atom": 0.69, "mean_states_per_eV_per_atom_in_ranges_from_the_fermi_level": {"−1.5 to 0 eV": 0.6, "−0.3 to 0 eV": 0.69, "0 to 0.3 eV": 0.77, "0 to 1.5 eV": 0.8}, "shares_at_the_fermi_level_percent": {"Y 4d": 63, "Al 3p": 14, "Cu 3d": 5, "the rest": 19}, "states_at_the_fermi_level_per_eV_per_atom_of_its_element": {"Y 4d": 1.08, "Cu 3d": 0.09, "Al 3p": 0.47}}, "ground_state": {"method": "r²SCAN", "program": "our DFT code", "energy_above_hull_meV_per_atom": 11, "magnetic_order": "ferromagnetic", "kind_of_order_is_decided_in_this_method": false}, "notes_on_the_results": {"notes": ["Within 1.5 eV of the Fermi level the density of states, per eV and atom and averaged over about 0.1 eV, is highest (1.02) at +0.95 eV. It stays above half of that from −0.42 to +1.28 eV. Within 1.5 eV of the Fermi level it is lowest (0.42) at the upper end of that range.", "The remaining notes are on the crystal's structure and ground state.", "The magnetic order is undecided, since the lowest states are too close to rank with confidence. DFT often gives a metal weak moments that the real one lacks, so this one's may not be real."]}, "run_times": {"this_property": ["Our DFT code, r²SCAN single point with density of states (5 atoms, 10×10×10 k-mesh, 17×17×17 k-mesh for the density of states, spin-polarised): 45 s on 16 vCPUs (AMD EPYC)."]}}